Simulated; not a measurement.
{"formula": "Sr3La3Zn2RuO12", "space_group": "Cm", "property": "orbital make-up of the electronic states", "method": {"name": "r²SCAN, with Löwdin's projections of the states", "program": "our DFT code", "known_error": "In our tests on 61 crystals, our DFT code and VASP agreed within 0.05 eV on a centre and 1 point on a share nine times in ten, but another choice of orbitals often changes a share by 10 to 60% of itself, and typically moves a centre by 0.1 eV, or by 0.3 for an early metal's d and 0.7 for a metal's p."}, "notes": ["Our DFT code projects the states on free atoms' orbitals, made orthogonal by Löwdin's method, and our own script averages over energy, so counts and shares are approximate.", "A shell's centre is the mean energy of the middle 80% of its filled states, over all its element's atoms, and its marks are the means around their 10% and 90% points. Its count includes its share of the bonds, so a formally empty shell has one too.", "What a shell has below the lowest energy that is counted, as in the 2s bands of N, O and F, is left out, so its count can be short.", "In our tests against measurement (in arXiv:1505.05245 and arXiv:2007.11150), r²SCAN put the d states of Zn and Cd 1.6 to 3.2 eV too high.", "Energies are from the valence-band top, and states are counted down to −12 eV, or −17 for Zn 3d. A shell may have gaps between its marks, so its centre is a mean and needn't be a level. Weight in a distant band can pull a mark far out, and the centre too.", "The shares of the highest filled and the lowest empty state are means over any states that are degenerate with them. Those within 0.3 eV can differ, since a flatter band nearby can outweigh that state.", "The rest of the states lies in shells that aren't named, such as most elements' outer s, or in no orbital, as between the atoms. Most metals' empty p shells aren't projected on, so their neighbours' counts and shares take in part of that weight.", "The empty d shell of Sr is projected on for the shares, and not for the counts.", "The d shells of Sr and La are wide enough to take in part of the neighbours' states, so their weight in the filled states can be too high.", "The f shell of La is empty in the free atom, so its count is mixed in from other states, and its weight in the filled states depends much on the projection.", "The remaining notes are on the crystal's structure and ground state.", "r²SCAN can choose the wrong magnetic order, or give one to a crystal that really has none."], "caution": "The crystal's structure or ground state is in some doubt; see the notes after the results.", "structure": {"cell": {"a": 12.683, "b": 5.532, "c": 10.441, "beta": 127.2}, "sites": [["Sr", "2a", 0, 0, 0], ["Sr", "2a", 0.0498, 0, 0.6666], ["Sr", "2a", 0.3349, 0, 0.6617], ["La", "2a", 0.3743, 0, 0.3084], ["La", "2a", 0.6559, 0, 0.3139], ["La", "2a", 0.7253, 0, 0.0074], ["Zn", "2a", 0.0347, 0, 0.3291], ["Zn", "2a", 0.3624, 0, 0.9933], ["Ru", "2a", 0.6886, 0, 0.6606], ["O", "2a", 0.1939, 0, 0.0086], ["O", "2a", 0.2089, 0, 0.3421], ["O", "2a", 0.5385, 0, 0.6763], ["O", "2a", 0.541, 0, 0.0023], ["O", "2a", 0.8298, 0, 0.3047], ["O", "2a", 0.8376, 0, 0.6429], ["O", "4b", 0.0975, 0.257, 0.4953], ["O", "4b", 0.2731, 0.2547, 0.8226], ["O", "4b", 0.4434, 0.2484, 0.1646]], "relaxed_in": "r²SCAN", "starting_structure": "a calculated one from the Materials Project"}, "values": {"filled_shells": {"La 5d": {"electrons_per_atom": 1.2, "centre_eV": -2.99, "lower_mark_eV": -5.3, "upper_mark_eV": -1.8}, "La 4f": {"electrons_per_atom": 0.2, "centre_eV": -2.15, "lower_mark_eV": -4.2, "upper_mark_eV": -1.2}, "Zn 3d": {"electrons_per_atom": 9.9, "centre_eV": -5.05, "lower_mark_eV": -6.1, "upper_mark_eV": -2.4}, "Ru 4d": {"electrons_per_atom": 5.5, "centre_eV": -4.81, "lower_mark_eV": -7.0, "upper_mark_eV": -0.9}, "O 2p": {"electrons_per_atom": 5.0, "centre_eV": -2.82, "lower_mark_eV": -5.7, "upper_mark_eV": -1.2}}, "shares_within_0.3_eV_of_the_valence_band_top_percent": {"O 2p": 72, "Zn 3d": 23, "Ru 4d": 2, "La 4f": 1, "the rest": 3}, "shares_within_0.3_eV_of_the_conduction_band_bottom_percent": {"Ru 4d": 61, "O 2p": 30, "Sr 4d": 3, "La 5d": 2, "La 4f": 1, "the rest": 3}, "shares_of_the_highest_filled_state_percent": {"O 2p": 73, "Zn 3d": 24, "Ru 4d": 1, "the rest": 2}, "shares_of_the_lowest_empty_state_percent": {"Ru 4d": 60, "O 2p": 28, "La 5d": 4, "Sr 4d": 4, "the rest": 3}}, "ground_state": {"method": "r²SCAN", "program": "our DFT code", "energy_above_hull_meV_per_atom": 18, "magnetic_order": "antiferromagnetic"}, "notes_on_the_results": {"notes": ["The remaining notes are on the crystal's structure and ground state.", "Without a U, the gap in r²SCAN of a compound with moments on an open d shell can be several times too narrow.", "The ground state leaves out spin–orbit coupling, which is strong on Ru, and can change or remove the moments, and with them the order and any gap."]}, "run_times": {"this_property": ["Our DFT code, r²SCAN single point with density of states, 2 runs (42 atoms, 60 k-points, 378-point k-mesh for the density of states, spin-polarised): 9.4 to 11 min each on 16 vCPUs (AMD EPYC).", "Of these, the runs added for the analysis of the shells (methods run: r²SCAN) used 2.8 vCPU-hours.", "Of these, the runs added for the analysis of the band edges (methods run: r²SCAN) used 2.5 vCPU-hours.", "A calculation may also rest on runs that weren't added for it."]}}